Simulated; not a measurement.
{"formula": "Ni9O10", "space_group": "P-1", "property": "surface energy and band edges", "of": {"face": "(1 -1 0)", "termination": "O, with Ni at 0.16 Å, O at 0.43 Å, Ni at 0.59 Å and O at 0.82 Å beneath it as cut"}, "method": {"name": "r²SCAN+U (U = 2.4 eV on Ni) on a slab", "program": "dft", "known_error": "Magnets with a gap are untested, and on ten faces of other crystals ionisation energies were on average 0.8 eV too low in r²SCAN and 0.4 eV off in HSE06, and up to 1.7 and 1.1 too low. No slab in those tests had a U."}, "notes": ["The slab was started in the crystal's magnetic order, and no other was tried at the face.", "The moments are sizes, for each element's outermost atoms, however deep those lie. Each is within a sphere whose radius is about 0.4 of its atom's shortest bond, so a change in that bond at the face changes the value by that alone.", "The cut breaks 24.3 Ni–O (1.97 to 2.13 Å) bonds per nm², for the two new faces together.", "In the slab's middle, the orbitals that have a U started from the crystal's own filling. Near its faces they went on from a thinner slab's, which had started from that too. The free atoms were slightly shaken. The outer ions' other fillings weren't searched, and one may lie lower.", "The slab is bare and stoichiometric. A learned potential (PET-OMat) chose its cut and starting positions, from which r²SCAN+U relaxed it, with its middle held. A reconstruction may have been missed.", "The remaining notes are on the crystal's structure and ground state.", "In our tests on oxides of divalent Mn or Ni, the gap in r²SCAN with a U was mostly too narrow, by up to 1.8 eV.", "r²SCAN+U can choose the wrong magnetic order, or give one to a crystal that really has none."], "structure": {"cell": {"a": 5.072, "b": 5.848, "c": 6.625, "alpha": 102.81, "beta": 98.16, "gamma": 106.9}, "sites": [["Ni", "1a", 0, 0, 0], ["Ni", "2i", 0.1989, 0.8934, 0.392], ["Ni", "2i", 0.2031, 0.4035, 0.3935], ["Ni", "2i", 0.39, 0.7949, 0.7991], ["Ni", "2i", 0.4024, 0.3036, 0.8047], ["O", "2i", 0.1105, 0.9421, 0.7017], ["O", "2i", 0.1192, 0.4616, 0.6889], ["O", "2i", 0.3277, 0.8868, 0.1137], ["O", "2i", 0.3316, 0.3349, 0.1085], ["O", "2i", 0.4974, 0.2462, 0.5053]], "relaxed_in": "r²SCAN+U (U = 2.4 eV on Ni)", "starting_structure": "a calculated one from the Materials Project", "slab": {"atoms": 190, "thickness_A": 21.7, "surface_cell": {"a": 6.53, "b": 12.84, "gamma": 79.0}}}, "values": {"surface_energy_J_per_m2": 1.33, "ionisation_energy_eV": 5.53, "electron_affinity_eV": 4.96, "gap_at_face_eV": 0.57, "tensile_surface_stress_averaged_over_directions_N_per_m": 0.9, "outer_atoms_move_out_from_slab_middle_A": {"O": -0.06}, "moment_within_spheres_of_topmost_atoms_μB": {"Ni": 1.25}, "their_moment_within_spheres_in_the_crystal_μB": {"Ni": 1.01}}, "ground_state": {"method": "r²SCAN+U", "program": "dft", "energy_above_hull_meV_per_atom": 42, "magnetic_order": "antiferromagnetic"}, "notes_on_the_results": {"notes": ["HSE06 wasn't run on this slab, and so gives no band edges, but it gives the crystal a gap of 1.84 eV."]}, "run_times": {"this_property": ["The learned potential PET-OMat, first guess at the structure, which DFT may not use (38 atoms): 8 s on 4 vCPUs (Intel Xeon).", "The learned potential PET-OMat, screening and relaxations of candidate slabs, 6 runs: from 7 s (at most 96 atoms) to 6.6 min (at most 171 atoms, 13 faces) on 16 vCPUs (AMD EPYC), summing to 13 min.", "r²SCAN+U relaxation in a fixed cell, 10 runs (spin-polarised): from 5.6 min (114 atoms, 8 k-points, cell with vacuum, 10 steps) to 39 min (190 atoms, 8 k-points, cell with vacuum, 6 steps) on 16 vCPUs, summing to 2.7 h.", "r²SCAN+U relaxation in a fixed cell (190 atoms, 8 k-points, spin-polarised, cell with vacuum, 6 steps): 13 min on 32 vCPUs (Intel Xeon).", "r²SCAN+U single point, 11 runs (spin-polarised): from 36 s (38 atoms, 120 k-points) to 32 min (190 atoms, 15 k-points, cell with vacuum) on 16 vCPUs, summing to 1.9 h.", "r²SCAN+U single point with band energies, 5 runs (spin-polarised): from 17 s (38 atoms, 50 k-points, bands at 1 k-point) to 44 min (190 atoms, 15 k-points, bands at 17 k-points, cell with vacuum) on 16 vCPUs, summing to 1.7 h.", "HSE06 single point with band energies (38 atoms, 24 k-points, bands at 3 k-points, spin-polarised): 1.9 min on 32 vCPUs (AMD EPYC).", "Together these used 114 vCPU-hours.", "These runs were for 4 cuts of its faces together."]}}